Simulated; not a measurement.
{"formula": "NiSbO2Cl", "space_group": "P2_1/m", "property": "refractive index and optical absorption", "method": {"name": "r²SCAN+U+rVV10 by independent particles, moved to HSE06's gap, without excitons, local fields, phonons or spin–orbit coupling", "program": "dft", "known_error": "We have no test on magnets, and in our tests on 54 other crystals with direct gaps over 1.2 eV, it missed the refractive index measured below the gap by 3% on average."}, "notes": ["In a magnet one shift for all transitions is crude, and those within an ion's own shell, which colour many such crystals, are missing. Local fields would lower the index and the absorption most for light polarised perpendicular to its layers. In our tests on four layered semiconductors, that index less the one within the layers was 0.2 to 0.6 too high, so a large birefringence may be half the real one, and a small one many times too small or of the wrong sign. If p, d or f levels of Sb form a band edge, spin–orbit coupling mixes them, which can brighten a weak or forbidden transition, though not one that parity forbids, and can shrink the spread between polarisations.", "The onsets share the error of HSE06's gap. In our tests on 44 magnetic insulators of 3d metals, HSE06 missed the measured gap, mostly an edge of absorption, by 0.7 eV on average, and was usually too wide.", "The remaining notes are on the crystal's structure and ground state.", "In our tests on oxides of divalent Mn or Ni, the gap in r²SCAN with a U was mostly too narrow, by up to 1.8 eV.", "r²SCAN+U+rVV10 can choose the wrong magnetic order, or give one to a crystal that really has none."], "structure": {"cell": {"a": 5.42, "b": 4.043, "c": 7.142, "beta": 86.09}, "sites": [["Ni", "2e", 0.073, 0.25, 0.1289], ["Sb", "2e", 0.2193, 0.25, 0.6036], ["O", "2e", 0.0144, 0.25, 0.8505], ["O", "2e", 0.9421, 0.25, 0.4062], ["Cl", "2e", 0.4871, 0.25, 0.1779]], "relaxed_in": "r²SCAN+U+rVV10 (U = 2.4 eV on Ni)", "starting_structure": "a calculated one from the Alexandria database"}, "values": {"refractive_index_at_long_wavelengths": 2.16, "electronic_permittivity": 4.66, "refractive_index_at_589_nm": 2.23, "refractive_index_at_589_nm_by_polarisation": {"at 26° from a": 2.16, "along b": 2.26, "at 22° from c": 2.28}, "birefringence_at_long_wavelengths": 0.1, "birefringence_at_589_nm": 0.113, "abbe_number": 22, "onset_of_direct_absorption_at_1_per_μm_eV": 3.53, "onset_above_band_gap_eV": 0.29, "onset_of_direct_absorption_at_10_per_μm_eV": 4.78, "direct_absorption_at_589_nm_per_μm": 0, "efficiency_of_an_ideal_solar_cell_0.5_μm_thick_by_direct_absorption_percent": 1.2}, "ground_state": {"method": "r²SCAN+U+rVV10", "program": "dft", "energy_above_hull_meV_per_atom": 77, "magnetic_order": "antiferromagnetic"}, "notes_on_the_results": {"notes": ["Every transition is moved up by 0.94 eV, which makes the least direct gap 3.34 eV, as in HSE06. The band gap in HSE06 is 3.24 eV, and without phonons nothing is absorbed between the two.", "The transition across r²SCAN+U+rVV10's least direct gap is forbidden or nearly so: its Kane energy 2|p|²/m is under 0.01 eV. The first transition at that point whose mean Kane energy is 1 eV or more lies 2.05 eV higher.", "Some polarisation reaches 1 per μm at 3.45 eV, and at 3.64 eV all of them do, a spread of 0.19 eV. The first polarisation lies at 37° from c and the last at 12° from b, 78° apart.", "Up to 10 eV, the mean ε₂, smoothed by 0.1 eV, has peaks of 5.4 at 5.5 eV and 6.9 at 6.6 eV."]}, "run_times": {"this_property": ["HSE06 single point with band energies (20 atoms, 3×3×3 k-mesh, bands at 9 k-points, spin-polarised): 55 s on 16 vCPUs (AMD EPYC).", "r²SCAN+U+rVV10 single point with independent-particle optics (20 atoms, 144 k-points, 72-point k-mesh for the optics, 189 bands, k·p interpolation between the k-points, spin-polarised): 2.1 min on 16 vCPUs (Intel Xeon).", "r²SCAN+U+rVV10 single point with independent-particle optics (20 atoms, 144 k-points, 1 k-point for the optics, 50 empty bands, spin-polarised): 2.0 min on 16 vCPUs (Intel Xeon).", "Together these used 80 vCPU-minutes."]}}